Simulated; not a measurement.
{"material": "Au₉In₄", "family": "compounds of solder joints and wire bonds", "design": {"compound": "Au9In4", "pad": "Au", "solder": "In"}, "formula": "Au9In4", "started_from": "a measured structure of the plain compound (Journal of the Less Common Metals, 1975; Crystallography Open Database 1510591)", "space_group_of_that_start": "P-43m", "method": "r²SCAN, at 0 K, with the cell and atoms relaxed and without spin–orbit coupling", "check_against_measurements": {"summary": "For plain compounds the change of volume passed its check against diffraction, where differences between two missed by 1.6 percentage points (root mean square, 106 crystals), or 2.1 for those of Fe and Co (19). Differences in the heat missed calorimetry's by 11 kJ for each mole of atoms on 44 crystals, and by 9 on 8 of Fe and Co. Young's modulus was compared with measurements on 15, one of them calculated in another structure, while Fe₃Al, tried later, gave no value. The energy above rivals is unchecked.", "properties": {"change of volume": {"bar": "met", "least_change_taken_as_resolved": "2.2 percentage points"}, "heat of reaction": {"bar": "missed, with an error in a change of 11 kJ for each mole of atoms, against a bar of 8 and 27 for predicting no change", "least_change_taken_as_resolved": "11.1 kJ/mol of atoms"}, "Young's modulus": {"bar": "missed, with an error in a ratio of a factor of 1.33, against a bar of 1.22 and 1.58 for predicting no change", "least_change_taken_as_resolved": "34%"}}}, "warnings": "The compound is in the lowest of the ordered structures that were tried, which isn't always the one that is known, and it may form only when hot or under pressure. Most measured compounds of Cu, Ni, Fe and Co give out more heat than is calculated, so a positive heat needn't mean that one doesn't form. The rivals are the elements and a list of binary compounds, calculated in the same way, with no solid solutions or ternary compounds. Phonons aren't tested.", "volume_change_on_forming_from_the_solid_elements_percent": -6.54, "heat_of_formation_kJ_per_mole_of_atoms": -14.49, "energy_above_its_rivals_kJ_per_mole_of_atoms": 2.23, "rivals_lowest_mixture_by_shares_of_the_atoms": {"Au3In2": 0.077, "Au7In3": 0.923}, "largest_move_of_an_atom_on_relaxing_angstrom": 0.32, "largest_strain_of_the_cells_shape_percent": 0.0, "passes_the_test_of_stability": true, "test_of_stability": "On relaxing, no atom moves by over 0.6 Å and the cell's shape strains by at most 12%. The crystal also lies at most 5 kJ for each mole of atoms above its rivals, or, if the compound without additives already lies above its own rivals, at most 5 kJ more than that.", "volume_cubic_angstrom_per_atom": 18.902, "density_g_per_cm3": 15.083, "structure_before_relaxing": {"cell_angstrom": [[9.843, 0.0, 0.0], [0.0, 9.843, 0.0], [0.0, 0.0, 9.843]], "symbols": ["Au", "Au", "Au", "Au", "Au", "Au", "Au", "Au", "Au", "Au", "Au", "Au", "Au", "Au", "Au", "Au", "Au", "Au", "Au", "Au", "Au", "Au", "Au", "Au", "Au", "Au", "Au", "Au", "Au", "Au", "Au", "Au", "Au", "Au", "Au", "Au", "In", "In", "In", "In", "In", "In", "In", "In", "In", "In", "In", "In", "In", "In", "In", "In"], "fractional_positions": [[0.101, 0.101, 0.101], [0.101, 0.899, 0.899], [0.899, 0.899, 0.101], [0.899, 0.101, 0.899], [0.335, 0.335, 0.335], [0.335, 0.665, 0.665], [0.665, 0.665, 0.335], [0.665, 0.335, 0.665], [0.824, 0.824, 0.824], [0.824, 0.176, 0.176], [0.176, 0.176, 0.824], [0.176, 0.824, 0.176], [0.361, 0.0, 0.0], [0.0, 0.639, 0.0], [0.639, 0.0, 0.0], [0.0, 0.361, 0.0], [0.0, 0.0, 0.639], [0.0, 0.0, 0.361], [0.134, 0.5, 0.5], [0.5, 0.866, 0.5], [0.866, 0.5, 0.5], [0.5, 0.134, 0.5], [0.5, 0.5, 0.866], [0.5, 0.5, 0.134], [0.186, 0.186, 0.538], [0.186, 0.814, 0.462], [0.814, 0.814, 0.538], [0.814, 0.186, 0.462], [0.538, 0.186, 0.186], [0.462, 0.186, 0.814], [0.538, 0.814, 0.814], [0.462, 0.814, 0.186], [0.186, 0.538, 0.186], [0.814, 0.462, 0.186], [0.814, 0.538, 0.814], [0.186, 0.462, 0.814], [0.613, 0.613, 0.613], [0.613, 0.387, 0.387], [0.387, 0.387, 0.613], [0.387, 0.613, 0.387], [0.307, 0.307, 0.046], [0.307, 0.693, 0.954], [0.693, 0.693, 0.046], [0.693, 0.307, 0.954], [0.046, 0.307, 0.307], [0.954, 0.307, 0.693], [0.046, 0.693, 0.693], [0.954, 0.693, 0.307], [0.307, 0.046, 0.307], [0.693, 0.954, 0.307], [0.693, 0.046, 0.693], [0.307, 0.954, 0.693]]}, "structure_after_relaxing": {"cell_angstrom": [[9.9428, 0.0, -0.0], [-0.0, 9.9428, -0.0], [-0.0, -0.0, 9.9428]], "symbols": ["Au", "Au", "Au", "Au", "Au", "Au", "Au", "Au", "Au", "Au", "Au", "Au", "Au", "Au", "Au", "Au", "Au", "Au", "Au", "Au", "Au", "Au", "Au", "Au", "Au", "Au", "Au", "Au", "Au", "Au", "Au", "Au", "Au", "Au", "Au", "Au", "In", "In", "In", "In", "In", "In", "In", "In", "In", "In", "In", "In", "In", "In", "In", "In"], "fractional_positions": [[0.10901, 0.10901, 0.10901], [0.10901, 0.89099, 0.89099], [0.89099, 0.89099, 0.10901], [0.89099, 0.10901, 0.89099], [0.34216, 0.34216, 0.34216], [0.34216, 0.65784, 0.65784], [0.65784, 0.65784, 0.34216], [0.65784, 0.34216, 0.65784], [0.81965, 0.81965, 0.81965], [0.81965, 0.18035, 0.18035], [0.18035, 0.18035, 0.81965], [0.18035, 0.81965, 0.18035], [0.35765, 0.0, 0.0], [0.0, 0.64235, 0.0], [0.64235, 0.0, 0.0], [0.0, 0.35765, 0.0], [0.0, 0.0, 0.64235], [0.0, 0.0, 0.35765], [0.13846, 0.5, 0.5], [0.5, 0.86154, 0.5], [0.86154, 0.5, 0.5], [0.5, 0.13846, 0.5], [0.5, 0.5, 0.86154], [0.5, 0.5, 0.13846], [0.18199, 0.18199, 0.52482], [0.18199, 0.81801, 0.47518], [0.81801, 0.81801, 0.52482], [0.81801, 0.18199, 0.47518], [0.52482, 0.18199, 0.18199], [0.47518, 0.18199, 0.81801], [0.52482, 0.81801, 0.81801], [0.47518, 0.81801, 0.18199], [0.18199, 0.52482, 0.18199], [0.81801, 0.47518, 0.18199], [0.81801, 0.52482, 0.81801], [0.18199, 0.47518, 0.81801], [0.63138, 0.63138, 0.63138], [0.63138, 0.36862, 0.36862], [0.36862, 0.36862, 0.63138], [0.36862, 0.63138, 0.36862], [0.30881, 0.30881, 0.03614], [0.30881, 0.69119, 0.96386], [0.69119, 0.69119, 0.03614], [0.69119, 0.30881, 0.96386], [0.03614, 0.30881, 0.30881], [0.96386, 0.30881, 0.69119], [0.03614, 0.69119, 0.69119], [0.96386, 0.69119, 0.30881], [0.30881, 0.03614, 0.30881], [0.69119, 0.96386, 0.30881], [0.69119, 0.03614, 0.69119], [0.30881, 0.96386, 0.69119]]}, "hill_moduli_GPa": {"young": 58.1, "bulk": 112.6, "shear": 20.6}, "elastic_constants_in_the_relaxed_structures_axes_GPa": [[151.2, 93.3, 93.3, -0.0, -0.0, 0.0], [93.3, 151.2, 93.3, -0.0, -0.0, 0.0], [93.3, 93.3, 151.2, -0.0, 0.0, 0.0], [-0.0, -0.0, -0.0, 16.3, 0.0, -0.0], [-0.0, -0.0, 0.0, 0.0, 16.3, -0.0], [0.0, 0.0, 0.0, -0.0, -0.0, 16.3]], "elasticity": "Voigt order xx, yy, zz, yz, xz, xy, with engineering shears, from stresses under strains of about 1% with the atoms relaxed. The moduli are Hill's means for random grains.", "run_times": ["r²SCAN relaxation of the cell, 2 runs (52 atoms): 413 to 599 s each on 16 vCPUs (AMD EPYC).", "r²SCAN relaxation in a strained cell, 3 runs (52 atoms): 1,065 to 4,949 s each on 60 vCPUs (AMD EPYC).", "r²SCAN bands in the DFT code (52 atoms): 138 s on 16 vCPUs (AMD EPYC)."]}